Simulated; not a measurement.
{"formula": "LaP2", "space_group": "Cc", "property": "surface energy and band edges", "of": {"face": "(1 1 -1)", "terminations": ["P, with P at 0.36 Å and LaP at 1.63 Å beneath it as cut", "P, with P at 0.48 Å and La at 1.45 Å beneath it as cut"]}, "method": {"name": "r²SCAN on a slab", "program": "dft"}, "notes": ["The cut isn't flat, but goes round some atoms.", "The cut breaks 18.8 La–P (3.00 to 3.25 Å) bonds per nm², for the two new faces together.", "The slab's two sides differ, so its energy and stress are their means, and any pair of numbers is in the order of the terminations.", "The slab is bare and stoichiometric. A learned potential (PET-OMat) chose its cut."], "caution": "Some of these results are doubtful; see the notes after them.", "values": {"mean_surface_energy_J_per_m2": null, "ionisation_energy_eV": null, "electron_affinity_eV": null}, "structure": {"cell": {"a": 12.598, "b": 14.034, "c": 8.881, "beta": 134.65}, "sites": [["La", "4a", 0, 0.0376, 0], ["La", "4a", 0.1036, 0.4572, 0.9107], ["La", "4a", 0.1766, 0.2279, 0.7529], ["La", "4a", 0.3802, 0.1919, 0.5569], ["P", "4a", 0.0639, 0.1332, 0.3556], ["P", "4a", 0.2046, 0.3794, 0.3185], ["P", "4a", 0.294, 0.1289, 0.1459], ["P", "4a", 0.3135, 0.0346, 0.9538], ["P", "4a", 0.3213, 0.3722, 0.6552], ["P", "4a", 0.3954, 0.3691, 0.105], ["P", "4a", 0.4619, 0.2443, 0.3068], ["P", "4a", 0.4652, 0.1152, 0.9607]], "relaxed_in": "r²SCAN", "starting_structure": "a measured one from the Crystallography Open Database", "slab": {"atoms": 72, "thickness_A": 22.5, "surface_cell": {"a": 8.96, "b": 9.43, "gamma": 118.3}}}, "ground_state": {"method": "r²SCAN", "program": "dft", "energy_above_hull_meV_per_atom": 0, "magnetic_order": "none"}, "notes_on_the_results": {"notes": ["As cut, the slab has an electric field inside, from a polar cut or from charge that passes between its sides, and it wasn't relaxed. Another termination of this face needn't have one. Such a field tilts a slab's levels, and makes its energy depend on its thickness. So its figures are unreliable, and none is given as a value.", "The remaining notes are on the crystal's structure and ground state.", "At its size, the gap in r²SCAN is typically 20 to 40% too narrow, by our tests, and can be under half the real one."], "on_the_method": {"known_error": "None applies, since it gives no value."}}, "run_times": {"this_property": ["The learned potential PET-OMat, first guess at the structure, which DFT may not use (24 atoms): 8 s on 4 vCPUs (AMD EPYC).", "The learned potential PET-OMat, screening and relaxations of candidate slabs, 5 runs: from 61 s (at most 128 atoms, 1 face) to 4.6 min (at most 128 atoms, 12 faces) on 16 vCPUs, summing to 11 min.", "r²SCAN single point, 31 runs: from 20 s (48 atoms, 4 k-points, cell with vacuum) to 5.7 min (72 atoms, 42 k-points, cell with vacuum) on 16 vCPUs (AMD EPYC), summing to 79 min.", "r²SCAN single point, 5 runs (cell with vacuum): from 5.5 min (120 atoms, 30 k-points) to 9.9 min (144 atoms, 24 k-points) on 32 vCPUs (AMD EPYC), summing to 36 min.", "r²SCAN relaxation in a fixed cell, 10 runs (cell with vacuum): from 84 s (48 atoms, 9 k-points, 8 steps) to 9.0 min (96 atoms, 6 k-points, 14 steps) on 16 vCPUs (AMD EPYC), summing to 45 min.", "r²SCAN single point with band energies, 3 runs (cell with vacuum): from 3.2 min (72 atoms, 16 k-points, bands at 20 k-points) to 8.6 min (144 atoms, 6 k-points, bands at 14 k-points) on 16 vCPUs (AMD EPYC), summing to 20 min.", "r²SCAN single point with band energies, 2 runs (24 atoms, bands at 1 k-point): 39 s (3×3×3 k-mesh) and 55 s (36 k-points) on 4 vCPUs (AMD EPYC).", "r²SCAN single point with band energies (120 atoms, 30 k-points, bands at 14 k-points, cell with vacuum): 7.2 min on 32 vCPUs (AMD EPYC).", "HSE06 single point with band energies (24 atoms, 3×3×3 k-mesh, bands at 1 k-point): 44 s on 32 vCPUs (AMD EPYC).", "HSE06 single point, 2 runs (cell with vacuum): 63 min (72 atoms, 6 k-points) and 2.4 h (96 atoms, 4 k-points) on 32 vCPUs.", "HSE06 single point, 2 runs (48 atoms, cell with vacuum): 22 min (4 k-points) and 90 min (9 k-points) on 16 vCPUs (AMD EPYC).", "Together these used 204 vCPU-hours.", "These runs were for 8 cuts of its faces together."]}}